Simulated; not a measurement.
{"material": "amorphous Si₉₅K₅ oxide", "family": "silicate glasses and oxynitrides", "design": {"base": "Si", "second": "K", "second_percent": 5, "third": null, "third_percent": 0, "fourth": null, "fourth_percent": 0, "nitrogen": 0}, "nominal_atomic_percent": {"K": 1.71, "O": 65.81, "Si": 32.48}, "method": "One cell of this glass, which learned potentials quenched from the melt and DFT then relaxed. One cell's values scatter about the glass's. Springs kept the hot anions from pairing. So fast a quench leaves more disorder than a real glass has, and the composition may really crystallise or unmix. VASP then calculated the cells in r²SCAN+rVV10 at one k-point, without spin. A cell counts as relaxed if no force is over 0.15 eV/Å. A learned potential proposes how the ions follow a strain or a field, and directions in which it slides are pinned. That can leave one cell's modulus a fifth too high. The moduli are Voigt's averages, an upper bound. Neighbours are counted within 1.32 times the cation's usual distance to its three nearest anions, and their means are over the cations. The mean bond length averages each kind of bond's median. The formation energy is from the elements' crystals and molecules, whose runs had their own cutoff and k-meshes, with no correction. The electrons' responses are plain r²SCAN's. The spectrum is of independent electrons on a finer mesh, with the empty bands raised by HSE06's shift. Tauc's line is fitted where α is 30,000 to 200,000 per cm, and no gap is given where it ends well below the cells' lowest transitions. The index is at 633 nm, from ε∞ in a finite field, with that spectrum's dispersion.", "check_against_measurements": {"summary": "Against measurements on dense films and bulk glasses of oxides and oxynitrides, this method's mean error, and its root-mean-square error in a change, were: density 1% low and 5% (45 cases); Young's modulus 18% low and 21% (29 cases); index 1% high and 3% (34 cases); dielectric constant κ 3% low and 37% (76 cases); Tauc gap 13% low and 23% (31 cases, and 1 with no value). Over amorphous materials of all sorts, they were 1% high and 2% for 50 bond lengths, and 1% high and 13% for 53 coordination numbers. No formation energy or thermal conductivity was compared.", "properties": {"density": {"bar": "met", "least_change_taken_as_resolved": "12%"}, "Young's modulus": {"bar": "missed, with an error in a change of 21% (23% among films), against a bar of 11% and 64% for predicting no change", "least_change_taken_as_resolved": "26%"}, "refractive index": {"bar": "missed, with an error in a change of 4.1% among films, against a bar of 3.5% and 19% for predicting no change", "least_change_taken_as_resolved": "7%"}, "dielectric constant κ": {"bar": "missed, with an error in a change of 37% (45% among films), against a bar of 15% and 90% for predicting no change", "least_change_taken_as_resolved": "45%"}, "Tauc gap": {"bar": "missed, with an error in a change of 23%, against a bar of 9% and 39% for predicting no change", "least_change_taken_as_resolved": "26%"}, "mean bond length": {"bar": "missed, with an error in a change of 2.7% among films, against a bar of 2% and 22% for predicting no change", "least_change_taken_as_resolved": "4%"}, "mean coordination number": {"bar": "missed, with an error in a change of 13% (15% among films), against a bar of 10% and 69% for predicting no change", "least_change_taken_as_resolved": "17%"}}}, "atoms_in_the_cell": {"O": 66, "Si": 33}, "density_g_per_cm3": 2.281, "youngs_modulus_gpa": 65.097, "mean_coordination": 4.0, "mean_bond_length_angstrom": 1.621, "formation_energy_ev_per_atom": -2.965, "bulk_modulus_gpa": 28.68, "shear_modulus_gpa": 29.017, "failures": [], "structure_from_the_learned_potential": {"cubic_cell_side_angstrom": 11.332, "positions_angstrom": {"O": [[0.123, 1.228, 4.479], [2.143, 9.719, 6.77], [5.824, 8.677, 8.45], [2.13, 7.407, 2.311], [4.185, 3.102, 5.137], [11.018, 7.075, 3.053], [7.086, 8.813, 6.133], [10.757, 3.359, 6.015], [8.496, 2.64, 1.004], [4.613, 6.43, 1.553], [1.072, 4.964, 2.072], [8.437, 10.271, 4.437], [9.533, 6.194, 10.019], [6.804, 6.813, 11.124], [1.137, 5.089, 7.162], [6.57, 10.931, 9.474], [1.665, 2.594, 2.998], [2.457, 7.214, 6.218], [1.989, 6.933, 8.875], [6.858, 3.722, 5.073], [10.864, 5.799, 5.223], [10.436, 2.993, 2.731], [6.511, 0.915, 1.483], [6.75, 7.844, 2.216], [9.129, 1.327, 5.326], [7.301, 9.363, 0.139], [8.259, 4.438, 2.965], [10.491, 7.876, 8.283], [8.969, 0.59, 2.553], [11.019, 1.172, 7.276], [8.036, 7.231, 7.995], [2.592, 5.898, 11.298], [11.305, 10.327, 8.635], [2.463, 9.189, 4.229], [3.425, 9.594, 1.673], [9.777, 4.894, 0.915], [8.912, 9.715, 9.403], [4.357, 10.749, 7.888], [1.565, 2.72, 0.409], [6.97, 1.128, 3.991], [5.952, 3.175, 2.689], [3.687, 5.401, 7.683], [9.877, 5.336, 7.6], [3.11, 0.553, 5.771], [4.998, 4.81, 11.004], [0.119, 6.841, 0.523], [4.367, 7.213, 10.096], [2.259, 8.607, 10.873], [6.039, 5.708, 3.613], [2.212, 11.308, 0.071], [4.349, 10.037, 10.437], [4.496, 7.95, 3.532], [0.265, 0.873, 1.613], [9.002, 7.479, 0.926], [0.305, 8.359, 5.341], [5.789, 6.634, 6.666], [0.293, 1.155, 10.077], [6.141, 5.665, 8.928], [5.567, 1.445, 6.078], [9.192, 7.826, 4.907], [9.445, 9.776, 6.798], [5.686, 3.872, 7.297], [2.049, 0.571, 8.216], [4.506, 1.038, 3.496], [8.505, 0.295, 11.195], [3.446, 4.024, 1.662]], "Si": [[9.265, 3.745, 1.904], [10.619, 1.764, 5.807], [0.469, 0.526, 8.566], [8.562, 9.162, 5.581], [4.233, 1.445, 5.066], [2.746, 7.179, 10.278], [2.947, 11.061, 7.168], [9.46, 6.628, 8.474], [0.224, 1.833, 2.966], [7.827, 10.416, 10.362], [8.431, 0.504, 4.107], [2.294, 6.178, 7.464], [5.656, 3.071, 5.934], [3.065, 9.915, 0.102], [5.289, 5.395, 7.594], [5.242, 10.082, 9.069], [5.516, 6.971, 2.772], [10.994, 4.868, 6.521], [10.679, 7.27, 4.616], [8.136, 1.08, 1.217], [3.123, 8.554, 2.896], [5.915, 1.557, 2.852], [1.872, 8.617, 5.63], [10.032, 9.43, 8.266], [7.465, 7.9, 0.775], [1.083, 1.158, 0.195], [6.672, 7.831, 7.344], [9.93, 6.351, 0.234], [6.774, 4.275, 3.561], [5.592, 6.165, 10.324], [0.795, 6.561, 1.98], [3.884, 5.251, 0.745], [1.898, 3.601, 1.762]]}}, "structure_relaxed_by_dft": {"cubic_cell_side_angstrom": 11.302, "positions_angstrom": {"O": [[0.114, 1.191, 4.474], [2.114, 9.703, 6.763], [5.798, 8.642, 8.43], [2.141, 7.392, 2.316], [4.174, 3.102, 5.127], [10.983, 7.069, 3.031], [7.048, 8.797, 6.112], [10.739, 3.339, 5.984], [8.48, 2.652, 0.989], [4.616, 6.402, 1.576], [1.08, 4.955, 2.093], [8.404, 10.246, 4.41], [9.512, 6.177, 9.989], [6.806, 6.783, 11.109], [1.125, 5.073, 7.147], [6.56, 10.912, 9.422], [1.668, 2.574, 3.014], [2.447, 7.199, 6.204], [1.984, 6.914, 8.86], [6.85, 3.701, 5.079], [10.834, 5.783, 5.197], [10.418, 2.978, 2.728], [6.48, 0.939, 1.44], [6.747, 7.836, 2.218], [9.086, 1.333, 5.296], [7.267, 9.347, 0.127], [8.254, 4.431, 2.975], [10.471, 7.836, 8.233], [8.934, 0.594, 2.525], [10.966, 1.16, 7.263], [8.009, 7.209, 7.968], [2.597, 5.868, 11.285], [11.282, 10.291, 8.617], [2.452, 9.181, 4.226], [3.435, 9.58, 1.673], [9.766, 4.901, 0.928], [8.89, 9.663, 9.372], [4.338, 10.717, 7.853], [1.552, 2.713, 0.425], [6.934, 1.135, 3.952], [5.936, 3.198, 2.68], [3.674, 5.378, 7.672], [9.832, 5.3, 7.567], [3.078, 0.564, 5.746], [5.009, 4.781, 10.997], [0.147, 6.828, 0.508], [4.364, 7.184, 10.084], [2.257, 8.582, 10.858], [6.045, 5.713, 3.645], [2.211, 11.281, 0.064], [4.346, 10.014, 10.406], [4.497, 7.949, 3.542], [0.265, 0.85, 1.617], [9.004, 7.492, 0.911], [0.29, 8.342, 5.325], [5.77, 6.596, 6.641], [0.276, 1.156, 10.058], [6.134, 5.645, 8.907], [5.546, 1.413, 6.045], [9.146, 7.798, 4.887], [9.421, 9.748, 6.769], [5.666, 3.835, 7.3], [2.037, 0.589, 8.197], [4.471, 1.053, 3.457], [8.495, 0.301, 11.143], [3.448, 3.994, 1.68]], "Si": [[9.253, 3.743, 1.904], [10.577, 1.746, 5.792], [0.457, 0.527, 8.55], [8.525, 9.141, 5.557], [4.205, 1.443, 5.033], [2.742, 7.151, 10.266], [2.927, 11.043, 7.146], [9.43, 6.598, 8.44], [0.228, 1.809, 2.968], [7.811, 10.39, 10.316], [8.392, 0.506, 4.077], [2.284, 6.16, 7.448], [5.645, 3.043, 5.93], [3.065, 9.894, 0.103], [5.274, 5.364, 7.581], [5.228, 10.059, 9.033], [5.517, 6.963, 2.789], [10.96, 4.847, 6.491], [10.637, 7.253, 4.593], [8.109, 1.093, 1.187], [3.123, 8.547, 2.899], [5.882, 1.575, 2.812], [1.854, 8.601, 5.621], [10.012, 9.393, 8.235], [7.458, 7.893, 0.774], [1.075, 1.151, 0.2], [6.643, 7.804, 7.318], [9.922, 6.348, 0.23], [6.77, 4.276, 3.574], [5.594, 6.138, 10.309], [0.805, 6.552, 1.977], [3.89, 5.221, 0.766], [1.895, 3.588, 1.781]]}}, "run_times": ["melt and quench on the learned potential PET-MAD-S 1.6 (with VASP's single points, to correct its pressure), 4 runs (99 to 102 atoms): 3,650 to 4,857 s each on 4 vCPUs (Intel Xeon).", "r²SCAN+rVV10 relaxation in VASP, 6 runs (99 to 102 atoms): 294 to 1,036 s each on 16 vCPUs (AMD EPYC, Intel Xeon).", "r²SCAN response to a field in VASP, 4 runs (99 to 102 atoms): 827 to 2,275 s each on 16 vCPUs (AMD EPYC, Intel Xeon).", "r²SCAN+rVV10 force constants in VASP, 4 runs (99 to 102 atoms): 546 to 1,060 s each on 16 vCPUs (AMD EPYC, Intel Xeon).", "r²SCAN+rVV10 elastic constants in VASP, 6 runs (99 to 102 atoms): 602 to 1,216 s each on 16 vCPUs (AMD EPYC, Intel Xeon).", "HSE06 levels in VASP, 4 runs (99 to 102 atoms): 137 to 209 s each on 16 vCPUs (AMD EPYC, Intel Xeon).", "r²SCAN optical spectrum in VASP, 4 runs (99 to 102 atoms): 379 to 1,182 s each on 16 vCPUs (AMD EPYC, Intel Xeon).", "melt and quench on the learned potential PET-MAD-S 1.6, 2 runs (99 atoms): 3,939 to 9,451 s each on 4 vCPUs (AMD EPYC, Intel Xeon).", "r²SCAN response to a field in VASP (again, by damped steps, as the Born charges had missed their sum rule) (99 atoms): 2,559 s on 16 vCPUs (AMD EPYC)."]}